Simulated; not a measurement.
{"formula": "C24H16CuF6O4", "space_group": "P-1", "property": "effective masses", "method": {"name": "r²SCAN+rVV10 without spin–orbit coupling or phonons, as the bare bands' conductivity masses, averaged over each edge's carriers at 300 K", "program": "The DFT code and BoltzTraP2 26.3.1"}, "notes": ["A carrier's mass is the harmonic mean over directions.", "The distance to the next band is the least at one k-point, among the states within 0.1 eV of the edge.", "A density-of-states mass is that of one band with both spins which would hold as many carriers.", "The moments are held in their order, which a real crystal may have lost at 300 K. Another order, even of nearly the same energy, can halve or double a heavy mass.", "Values are capped at 50 mₑ. A heavier mass is only rough, and the interpolation's noise can make it far too light.", "Coordinates of k are in the reciprocal axes of the conventional cell.", "The remaining notes are on the crystal's structure and ground state.", "r²SCAN binds monovalent Cu in oxides too weakly against divalent Cu and the metal, by about 0.1 eV for each Cu atom in our test against measurement. So it makes Cu₂O unstable against CuO and Cu, though the real one is stable.", "Without a U, the gap in r²SCAN+rVV10 of a compound with moments on an open d shell can be several times too narrow.", "r²SCAN+rVV10 can choose the wrong magnetic order, or give one to a crystal that really has none."], "caution": "Some of these results are doubtful; see the notes after them.", "structure": {"cell": {"a": 6.454, "b": 9.253, "c": 9.309, "alpha": 67.69, "beta": 73.04, "gamma": 86.12}, "sites": [["Cu", "1a", 0, 0, 0], ["H", "2i", 0.1173, 0.8587, 0.6273], ["H", "2i", 0.1752, 0.1444, 0.5427], ["H", "2i", 0.3169, 0.3588, 0.5832], ["H", "2i", 0.3331, 0.6752, 0.794], ["H", "2i", 0.3747, 0.3155, 0.8427], ["H", "2i", 0.4038, 0.2203, 0.1175], ["H", "2i", 0.4367, 0.539, 0.3101], ["H", "2i", 0.4077, 0.6659, 0.5018], ["C", "2i", 0.1215, 0.5278, 0.2049], ["C", "2i", 0.1411, 0.7046, 0.1666], ["C", "2i", 0.2359, 0.9035, 0.664], ["C", "2i", 0.267, 0.0638, 0.6176], ["C", "2i", 0.3029, 0.7618, 0.2046], ["C", "2i", 0.3154, 0.924, 0.1759], ["C", "2i", 0.3559, 0.8002, 0.7582], ["C", "2i", 0.415, 0.1237, 0.6662], ["C", "2i", 0.4586, 0.2961, 0.6115], ["C", "2i", 0.4691, 0.981, 0.2348], ["C", "2i", 0.481, 0.6632, 0.2617], ["C", "2i", 0.5025, 0.8578, 0.8083], ["O", "2i", -0.0005, 0.7788, 0.1], ["O", "2i", 0.2035, 0.027, 0.1008], ["F", "2i", 0.0472, 0.5082, 0.8324], ["F", "2i", 0.0934, 0.44, 0.3638], ["F", "2i", 0.3004, 0.4802, 0.1199]], "relaxed_in": "r²SCAN+rVV10", "starting_structure": "a measured one from the Crystallography Open Database"}, "values": {"electron_mass_mₑ": "over 50", "electron_masses_by_direction_mₑ": {"at 16° from [1−11]": "over 50", "at 8° from b": "over 50", "at 22° from [10−1]": "over 50"}, "electron_density_of_states_mass_mₑ": 16, "effective_density_of_conduction_states_at_300_K_per_cm3": 1.7e+21, "conduction_bottom_at": "zone-boundary point k = (0.5, −0.5, 0)", "distance_to_the_next_conduction_band_of_its_spin_eV": 0.39, "distance_to_the_conduction_bottom_of_the_other_spin_eV": 0.34, "hole_mass_mₑ": 37, "hole_masses_by_direction_mₑ": {"at 14° from a": 17, "at 10° from [11−1]": "over 50", "at 10° from [1−1−1]": "over 50"}, "hole_density_of_states_mass_mₑ": 7.2, "effective_density_of_valence_states_at_300_K_per_cm3": 4.8e+20, "valence_top_at": "zone-boundary point k = (0, 0.5, 0)", "distance_to_the_next_valence_band_of_its_spin_eV": 0.2, "distance_to_the_valence_top_of_the_other_spin_eV": 0.11}, "ground_state": {"method": "r²SCAN+rVV10", "program": "dft", "energy_above_hull_meV_per_atom": 259, "magnetic_order": "ferromagnetic", "kind_of_order_is_decided_in_this_method": false}, "notes_on_the_results": {"notes": ["Electrons, whose edge lies at the zone-boundary point k = (0.5, −0.5, 0): 420 mₑ at 16° from [1−11], 2100 at 8° from b and 16000 at 22° from [10−1], with a harmonic mean of 1000. Their density-of-states mass, that of one band with both spins which would hold as many carriers as all their valleys do, is 16.3 mₑ. At the edge's own wavevector, the next band of its spin lies 0.64 eV higher. Among the states within 0.1 eV of the edge, that vertical distance falls to about 0.39 eV. The other spin's edge lies about 0.34 eV higher.", "Holes, whose edge lies at the zone-boundary point k = (0, 0.5, 0): 16.6 mₑ at 14° from a, 63 at 10° from [11−1] and 240 at 10° from [1−1−1], with a harmonic mean of 37.3. Their density-of-states mass, that of one band with both spins which would hold as many carriers as all their valleys do, is 7.16 mₑ. At the edge's own wavevector, the next band of its spin lies 0.27 eV lower. Among the states within 0.1 eV of the edge, that vertical distance falls to about 0.20 eV. The other spin's edge lies about 0.11 eV lower.", "HSE06 puts the conduction bottom at zone-boundary point k = (0, 0.5, 0.5), so the electrons' masses may differ from these.", "HSE06 puts the valence top at Γ, so the holes' masses may differ from these.", "The gap of these bands, 1.78 eV, is well under HSE06's, 3.01, but HSE06 can overstate the gaps of such compounds, so either may be the nearer.", "The remaining notes are on the crystal's structure and ground state.", "Its volume ends 8% smaller than in the measured structure from which it began. The calculation leaves out thermal and zero-point expansion.", "The magnetic order is undecided, since the lowest states are too close to rank with confidence."], "on_the_method": {"known_error": "We have no test on magnets or on crystals of molecules or on bands as narrow as its electrons' and holes', whose masses depend strongly on the functional, and whose real carriers often hop as small polarons."}}, "run_times": {"this_property": ["r²SCAN+rVV10 single point with band energies, 4 runs (51 atoms, 96 k-points, spin-polarised): from 82 s (bands at 58 k-points) to 2.6 min (bands at 320 k-points) on 16 vCPUs (Intel Xeon), summing to 7.8 min.", "BoltzTraP2, band interpolation and Boltzmann transport (51 atoms, 8 bands, 165 irreducible k-points): 3 s on 4 vCPUs (Intel Xeon).", "Together these used 2.1 vCPU-hours."]}}